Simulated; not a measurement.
{"formula": "CrO2F2", "space_group": "P2_1/c", "property": "phonon spectrum", "method": {"name": "harmonic phonons by finite displacements in r²SCAN+rVV10", "program": "The DFT code for the forces and phonopy 4.13 for the interpolation, with our own scripts for the force constants and sums", "known_error": "In our tests of r²SCAN on insulators without moments, the highest optical frequency at Γ, without any longitudinal shift, was typically 1.3% from the measured one (91 crystals) and the entropy at 298 K 1.2% (62), with nine in ten within about 6 and 4%, but one soft polar mode was 30% too low."}, "notes": ["The force constants are from frozen waves at 10 distinct wavevectors, on a superlattice that is at least 14 Å across.", "The LO–TO splitting is from Born charges and ε∞ found by perturbation theory with r²SCAN.", "The optical frequencies at Γ are without the shift of the longitudinal modes.", "The sums over the modes are given whether or not the crystal survives to each temperature, and leave out anharmonicity and thermal expansion.", "An instability between the calculated wavevectors could be missed, as could a weak one to a uniform strain.", "The Debye temperature is that of a Debye spectrum with the same mean frequency, and can lie far from the usual one, which rests on the sound waves.", "The dispersion's lines are in the reciprocal axes of the conventional cell, and run from Γ up to the wave that doubles the primitive cell. A point with * is interpolated, which is least sure for the lowest branches, and can make a real mode imaginary. At ζ = 0 the longitudinal modes have their shift for that direction.", "Wavevectors q are in the reciprocal axes of the conventional cell.", "The remaining notes are on the crystal's structure and ground state.", "In a chromate or an alkali metal's vanadate, the gap in r²SCAN+rVV10 can be too wide, as four were by 15 to 23% in our tests."], "caution": "The crystal's structure or ground state is in some doubt; see the notes after the results.", "values": {"has_imaginary_modes": false, "highest_frequency_cm-1": 1113, "optical_frequencies_at_gamma_cm-1": [54, 73, 82, 86, 91, 97, 105, 111, 131, 133, 135, 137, 160, 162, 176, 177, 182, 202, 211, 236, 236, 249, 260, 260, 286, 288, 294, 317, 323, 350, 350, 357, 358, 359, 363, 408, 412, 450, 456, 465, 468, 585, 587, 591, 601, 649, 654, 672, 698, 1066, 1069, 1072, 1074, 1080, 1085, 1088, 1091], "highest_longitudinal_frequency_at_gamma_cm-1": 1113, "frequencies_at_zone_boundary_cm-1": {"q = (0, 0, 1/2)": [40, 40, 45, 45, 76, 76, 91, 91, 104, 104, 117, 117, 130, 130, 145, 145, 171, 171, 184, 184, 203, 203, 239, 239, 250, 250, 286, 286, 294, 294, 318, 318, 352, 352, 358, 358, 362, 362, 410, 410, 453, 453, 467, 467, 587, 587, 605, 605, 658, 658, 712, 712, 1070, 1070, 1072, 1072, 1087, 1087, 1090, 1090], "q = (1/2, 0, 1/2)": [41, 41, 59, 59, 75, 75, 84, 84, 107, 107, 117, 117, 129, 129, 138, 138, 168, 168, 181, 181, 207, 207, 237, 237, 247, 247, 290, 290, 295, 295, 315, 315, 353, 353, 357, 357, 363, 363, 411, 411, 454, 454, 465, 465, 582, 582, 606, 606, 656, 656, 681, 681, 1065, 1065, 1075, 1075, 1089, 1089, 1093, 1093], "q = (1/2, 0, 0)": [46, 47, 53, 65, 70, 71, 81, 81, 85, 110, 120, 125, 125, 128, 137, 159, 163, 169, 178, 182, 201, 216, 235, 235, 251, 256, 260, 285, 291, 306, 317, 329, 349, 350, 353, 360, 363, 367, 408, 412, 451, 458, 464, 466, 585, 592, 595, 596, 648, 670, 675, 680, 1062, 1070, 1073, 1076, 1086, 1092, 1093, 1094], "q = (1/2, 1/2, 0)": [57, 57, 75, 75, 87, 87, 87, 87, 101, 101, 115, 115, 142, 142, 151, 151, 166, 166, 179, 179, 197, 197, 230, 230, 258, 258, 286, 286, 301, 301, 327, 327, 328, 328, 354, 354, 365, 365, 410, 410, 461, 461, 462, 462, 588, 588, 599, 599, 652, 652, 664, 664, 1072, 1072, 1078, 1078, 1088, 1088, 1096, 1096], "q = (1/2, 1/2, 1/2)": [60, 60, 67, 67, 83, 83, 97, 97, 98, 98, 122, 122, 129, 129, 159, 159, 161, 161, 178, 178, 203, 203, 229, 229, 260, 260, 276, 276, 307, 307, 326, 326, 327, 327, 354, 354, 365, 365, 410, 410, 461, 461, 462, 462, 589, 589, 597, 597, 657, 657, 659, 659, 1072, 1072, 1079, 1079, 1088, 1088, 1095, 1095], "q = (0, 1/2, 0)": [63, 63, 71, 71, 83, 83, 94, 94, 107, 107, 119, 119, 143, 143, 156, 156, 160, 160, 177, 177, 194, 194, 232, 232, 255, 255, 283, 283, 299, 299, 324, 324, 332, 332, 357, 357, 363, 363, 409, 409, 461, 461, 462, 462, 587, 587, 599, 599, 651, 651, 672, 672, 1072, 1072, 1072, 1072, 1086, 1086, 1104, 1104], "q = (0, 1/2, 1/2)": [65, 65, 74, 74, 77, 77, 97, 97, 104, 104, 118, 118, 137, 137, 155, 155, 169, 169, 176, 176, 199, 199, 229, 229, 259, 259, 273, 273, 305, 305, 323, 323, 331, 331, 358, 358, 362, 362, 409, 409, 461, 461, 463, 463, 587, 587, 598, 598, 654, 654, 667, 667, 1072, 1072, 1072, 1072, 1087, 1087, 1102, 1102]}, "dispersion_cm-1": {"(ζ, 0, 0)": {"ζ = 0": [0, 0, 0, 54, 73, 82, 86, 91, 97, 105, 111, 131, 133, 135, 137, 160, 162, 176, 177, 182, 201, 213, 236, 236, 249, 260, 260, 286, 294, 295, 317, 330, 350, 352, 357, 358, 359, 363, 408, 412, 450, 456, 465, 468, 585, 591, 595, 601, 649, 672, 674, 698, 1069, 1072, 1074, 1075, 1085, 1088, 1091, 1096], "ζ = 1/4*": [29, 34, 43, 57, 62, 78, 83, 90, 96, 102, 120, 123, 129, 135, 136, 162, 166, 169, 179, 179, 201, 214, 236, 236, 250, 256, 262, 285, 291, 301, 317, 330, 350, 351, 355, 359, 362, 365, 408, 412, 451, 457, 464, 467, 585, 591, 595, 599, 649, 669, 674, 690, 1066, 1070, 1074, 1077, 1084, 1090, 1092, 1095], "ζ = 1/2": [46, 47, 53, 65, 70, 71, 81, 81, 85, 110, 120, 125, 125, 128, 137, 159, 163, 169, 178, 182, 201, 216, 235, 235, 251, 256, 260, 285, 291, 306, 317, 329, 349, 350, 353, 360, 363, 367, 408, 412, 451, 458, 464, 466, 585, 592, 595, 596, 648, 670, 675, 680, 1062, 1070, 1073, 1076, 1086, 1092, 1093, 1094]}, "(0, ζ, 0)": {"ζ = 0": [0, 0, 0, 54, 73, 81, 86, 93, 97, 105, 114, 131, 133, 135, 148, 160, 162, 176, 177, 182, 202, 211, 236, 236, 249, 260, 267, 288, 291, 294, 317, 323, 350, 350, 357, 359, 360, 363, 408, 412, 450, 457, 465, 468, 585, 587, 591, 603, 649, 654, 695, 698, 1066, 1069, 1072, 1079, 1080, 1088, 1091, 1114], "ζ = 1/4*": [33, 37, 50, 71, 71, 89, 91, 96, 98, 103, 117, 128, 138, 140, 154, 157, 159, 171, 174, 180, 192, 207, 233, 235, 252, 257, 272, 288, 292, 307, 315, 317, 342, 347, 357, 358, 360, 363, 408, 411, 454, 459, 464, 467, 585, 589, 593, 601, 651, 651, 683, 685, 1069, 1071, 1071, 1077, 1082, 1090, 1095, 1111], "ζ = 1/2": [63, 63, 71, 71, 83, 83, 94, 94, 107, 107, 119, 119, 143, 143, 156, 156, 160, 160, 177, 177, 194, 194, 232, 232, 255, 255, 283, 283, 299, 299, 324, 324, 332, 332, 357, 357, 363, 363, 409, 409, 461, 461, 462, 462, 587, 587, 599, 599, 651, 651, 672, 672, 1072, 1072, 1072, 1072, 1086, 1086, 1104, 1104]}, "(0, 0, ζ)": {"ζ = 0": [0, 0, 0, 54, 73, 86, 91, 91, 97, 105, 111, 133, 135, 135, 137, 160, 162, 176, 182, 186, 201, 212, 236, 236, 249, 260, 260, 286, 294, 304, 317, 323, 350, 350, 357, 358, 363, 365, 408, 412, 450, 456, 465, 468, 585, 591, 601, 607, 649, 672, 698, 722, 1069, 1070, 1072, 1074, 1085, 1088, 1088, 1091], "ζ = 1/4*": [21, 23, 42, 52, 65, 85, 91, 94, 102, 106, 107, 131, 131, 133, 138, 153, 166, 178, 180, 187, 200, 209, 237, 237, 249, 254, 272, 288, 292, 302, 317, 320, 351, 351, 358, 358, 363, 363, 408, 412, 451, 455, 466, 468, 585, 590, 603, 607, 651, 666, 703, 719, 1069, 1071, 1071, 1073, 1086, 1088, 1088, 1091], "ζ = 1/2": [40, 40, 45, 45, 76, 76, 91, 91, 104, 104, 117, 117, 130, 130, 145, 145, 171, 171, 184, 184, 203, 203, 239, 239, 250, 250, 286, 286, 294, 294, 318, 318, 352, 352, 358, 358, 362, 362, 410, 410, 453, 453, 467, 467, 587, 587, 605, 605, 658, 658, 712, 712, 1070, 1070, 1072, 1072, 1087, 1087, 1090, 1090]}}, "density_of_states": {"bin_width_cm-1": 100, "percent_of_modes": [14, 20, 14, 15, 10, 5, 8, 0, 0, 0, 13, 1]}, "mean_frequency_cm-1": 399, "mean_frequency_by_element_cm-1": {"Cr": 405, "O": 458, "F": 337}, "debye_temperature_of_the_mean_frequency_K": 765, "widest_gap_cm-1": 335, "branch_groups": [{"branches": 22, "range_cm-1": [0, 216], "kinetic_energy_percent": {"O": 42, "F": 34, "Cr": 24}}, {"branches": 2, "range_cm-1": [228, 239], "kinetic_energy_percent": {"F": 65, "Cr": 19, "O": 16}}, {"branches": 14, "range_cm-1": [246, 367], "kinetic_energy_percent": {"F": 52, "O": 36, "Cr": 13}}, {"branches": 2, "range_cm-1": [407, 412], "kinetic_energy_percent": {"F": 83, "O": 15}}, {"branches": 4, "range_cm-1": [450, 468], "kinetic_energy_percent": {"O": 72, "F": 16, "Cr": 13}}, {"branches": 4, "range_cm-1": [580, 629], "kinetic_energy_percent": {"F": 76, "Cr": 18}}, {"branches": 4, "range_cm-1": [648, 727], "kinetic_energy_percent": {"F": 65, "Cr": 33}}, {"branches": 8, "range_cm-1": [1062, 1113], "kinetic_energy_percent": {"O": 75, "Cr": 25}}], "zero_point_energy_meV_per_atom": 74.2, "vibrational_free_energy_meV_per_atom": {"50 K": 74, "100 K": 71, "200 K": 60, "298 K": 41, "600 K": -50, "1000 K": -226}, "vibrational_entropy_J_per_K_mol_atoms": {"50 K": 2.2, "100 K": 6.7, "200 K": 14.9, "298 K": 21.6, "600 K": 36.0, "1000 K": 47.8}, "isochoric_heat_capacity_J_per_K_mol_atoms": {"50 K": 4.1, "100 K": 8.9, "200 K": 15.0, "298 K": 18.2, "600 K": 22.4, "1000 K": 23.9}, "isochoric_specific_heat_at_298_K_J_per_g_K": 0.748, "mean_on_site_force_constant_N_per_m": {"Cr": 898, "O": 335, "F": 167}, "rms_displacement_along_one_axis_at_298_K_Å": {"Cr": 0.116, "O": 0.153, "F": 0.132}, "rms_displacement_along_one_axis_at_0_K_Å": {"Cr": 0.047, "O": 0.072, "F": 0.065}, "rms_displacement_by_axis_at_298_K_Å": {"Cr": {"a": 0.121, "b": 0.122, "c": 0.104}, "O": {"a": 0.153, "b": 0.151, "c": 0.154}, "F": {"a": 0.146, "b": 0.135, "c": 0.114}}}, "structure": {"cell": {"a": 5.717, "b": 4.853, "c": 8.823, "beta": 93.06}, "sites": [["Cr", "4e", 0.1924, 0.0574, 0.3749], ["O", "4e", 0.305, 0.1755, 0.9409], ["O", "4e", 0.3969, 0.6126, 0.8134], ["F", "4e", 0.0457, 0.1759, 0.2056], ["F", "4e", 0.1527, 0.6398, 0.0474]], "relaxed_in": "r²SCAN+rVV10", "starting_structure": "a measured one from the Crystallography Open Database"}, "ground_state": {"method": "r²SCAN+rVV10", "program": "dft", "energy_above_hull_meV_per_atom": 115, "magnetic_order": "none"}, "notes_on_the_results": {"notes": ["The zone's boundary is listed only where a wave doubles the cell. The softest mode there has 41% of its kinetic energy on Cr, 32% on O and 27% on F, and moves the atoms mostly along b. O moves furthest.", "The remaining notes are on the crystal's structure and ground state.", "Started from a learned potential's guess instead, DFT relaxes the crystal into another form, with space group P2_1/c and 13.88 Å³ per atom, which is 10 meV per atom lower, and which the energy above the hull doesn't count."]}, "run_times": {"this_property": ["r²SCAN+rVV10 single point (20 atoms, 64 k-points): 18 s on 4 vCPUs (AMD EPYC).", "r²SCAN+rVV10 single point, 138 runs: from 9 s (20 atoms, 64 k-points) to 32 s (40 atoms, 32 k-points) on 16 vCPUs (AMD EPYC), summing to 45 min.", "r²SCAN+rVV10 single point, 60 runs (80 atoms, 16 k-points): 33 to 66 s each on 16 vCPUs (AMD EPYC), summing to 40 min.", "r²SCAN DFPT permittivity and Born charges with their ground state (20 atoms, 64 k-points, further k-points of its own for the field's response): 16 s on 16 vCPUs (AMD EPYC).", "phonopy, phonon spectrum and thermal properties from given force constants (20 atoms): 6 s on 4 vCPUs (AMD EPYC).", "phonopy, phonon density of states from given force constants (20 atoms): 3 s on 4 vCPUs (AMD EPYC).", "phonopy, phonon dispersion from given force constants (20 atoms): 2 s on 4 vCPUs (AMD EPYC).", "Together these used 23 vCPU-hours."]}}